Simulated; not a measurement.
{"material": "amorphous SiO₂/largely crystalline HfO₂ with an oxide layer of 75% Ge and 25% Gd", "family": "dipole layers between amorphous silica and largely crystalline hafnia", "design": {"dopant": "Gd", "codopant": "Ge", "share": 75}, "added_cations_1e14_per_cm2": {"Gd": 1.81, "Ge": 5.44}, "method": "Learned potentials made this structure. NEP89 quenched the two films, and PET-MAD relaxed them, and then, with every mass set to 25 u, melted the middle of the stack at 5000 K, held it at 3200 K for 4.5 ps, cooled it to 1400 K in 9 ps and then to 100 K, and relaxed it. r²SCAN in VASP at 420 eV (PAW, Γ point, dipole correction) then relaxed it for up to 12 steps, towards 0.12 eV/Å. Atoms tagged 0 stayed where the potentials put them, and those tagged 2 moved as one body. A threshold shift is the vacuum step of a blank, which is the same stack with a layer of HfO₂, less this stack's. The learned potential is poor for open 4f shells, so it melted Y in place of Gd, and only the DFT relaxation tells the two apart. There Gd is trivalent, with its 4f electrons held in the core, so their levels are left out of the gap. Our DFT code has no PAW file of Eu, Gd or Yb with 4f in the core, so VASP calculated these cells. The undoped ones are our DFT code's.", "check_against_measurements": "This method missed its check: for six elements, differences between mean shifts were 0.32 V off, where 0.25 was allowed and predicting no change gives 0.44. That supports a large change's direction, and not its size. The other quantities are unchecked. Measured with Gd alone, in other stacks: about −0.35 V from a cap of unknown dose, though +0.11 V without the gate's silicon overlayer (Caraveo-Frescas et al., Applied Physics Letters, 2012). No measured shift was compared for Ge.", "limits": "There is no silicon channel, gate metal or fixed charge, and the layer was put at the interface by hand. The potentials have no explicit long-range electrostatics. PET-MAD's energies favour large dipoles more than r²SCAN's do, so it probably exaggerates differences between layers. The slab's free faces can set its gap. The melt's height is fixed by an assumed volume for each oxide, which the added thickness mostly repeats.", "note": "This is one small glass. Its step scatters from glass to glass by 0.6 to 1.2 V, depending on the layer, so only the mean of many is a prediction. A state's shares are of its weight inside VASP's PAW spheres, and another division would give other shares.", "zero_of_the_shifts": "The blank only adds HfO₂ to HfO₂, which should shift nothing, yet its vacuum step lies 0.26 ± 0.05 V from that of the stack with no layer, for an unknown cause. So the zero of these shifts is unsure by about that much, and those from the blank were mostly more negative than the measured ones. This layer's mean shift is negative from the blank and positive from the stack with no layer, so the calculation doesn't show which way it moves a threshold.", "threshold_shift_of_all_cells_V": {"mean": -0.176, "standard_error": 0.08, "cells": 125, "mean_from_the_stack_with_no_layer": 0.092}, "r2SCAN": {"vacuum_step_hafnia_less_silica_eV": -2.362, "slab_gap_eV": 2.935, "highest_filled_state_shares": {"Si": 0.01, "O": 0.99, "Hf": 0.0, "Ge": 0.0, "Gd": 0.0}, "lowest_empty_state_shares": {"Si": 0.0, "O": 0.19, "Hf": 0.75, "Ge": 0.05, "Gd": 0.0}, "threshold_shift_V": 0.567, "largest_force_left_eV_per_angstrom": 0.232, "dopants": {"Gd": {"effective_coordination_number": 4.36, "oxygen_bond_angstrom": 2.203, "share_of_its_oxygens_on_Si": 0.5, "share_of_its_oxygens_on_Hf": 0.4}, "Ge": {"effective_coordination_number": 4.07, "oxygen_bond_angstrom": 1.772, "share_of_its_oxygens_on_Si": 0.18, "share_of_its_oxygens_on_Hf": 0.68}}, "Si_O_Si_bridges": 44, "oxygens_on_one_Si": 8, "O_O_bonds": 0}, "structure_from_the_learned_potentials": {"cell_angstrom": [10.5, 10.5, 29.0], "elements": "Si O O Si O O Si O O O O O O O O O O O Si Si O Si O O O O Si Si O O Si O O Si Si O Si O Si Si O O O O Si Si O O O O O O O Si Si O O O Si Si Si O O Si O O O Si O O O Si O O O O Hf O O O O Hf O O O O Hf O O O O O O Hf O Hf O O Hf O O O O Hf Hf Hf Hf Hf O Hf Hf Hf Hf O Hf Hf Hf O Hf O O O O Hf O Hf O O O O O O O O O O Hf O O Hf O Hf O O O Ge O Ge O O O Ge O O O Ge O Gd O O Gd O Ge Ge O O O", "tags": "00100110100011011001000010011011101100100111100001101101110010010111010111121121111211222212122221221222112121112122112211122111221212221122211211111111111111111111111", "positions_angstrom": [[9.808, 4.388, 5.942], [6.827, 3.411, 7.736], [1.083, 6.778, 15.528], [0.954, 9.727, 6.39], [6.502, 7.398, 5.394], [5.172, 5.832, 9.076], [2.995, 4.487, 9.145], [2.878, 5.903, 8.298], [8.476, 7.958, 9.649], [0.759, 0.532, 5.404], [5.803, 4.938, 5.946], [9.678, 7.114, 7.398], [6.95, 4.592, 12.963], [4.021, 0.706, 14.496], [9.866, 4.404, 7.557], [4.111, 8.047, 9.883], [10.121, 0.7, 14.324], [4.779, 7.23, 7.231], [6.358, 0.833, 6.378], [6.385, 10.213, 12.196], [8.28, 4.0, 5.548], [10.03, 7.358, 5.835], [0.396, 3.266, 5.45], [7.738, 0.859, 7.277], [5.933, 6.583, 11.489], [0.888, 8.255, 5.709], [6.811, 3.658, 6.14], [8.518, 9.454, 10.32], [1.467, 9.543, 10.917], [4.859, 0.7, 7.094], [0.08, 4.158, 8.92], [0.474, 6.951, 11.715], [3.175, 0.74, 11.896], [3.263, 0.778, 7.528], [5.774, 4.317, 8.874], [3.01, 4.675, 10.723], [3.914, 7.117, 8.574], [10.159, 9.804, 7.412], [4.162, 1.333, 13.036], [6.037, 6.415, 6.589], [4.265, 3.652, 8.555], [0.188, 4.308, 11.887], [6.584, 4.19, 10.313], [1.61, 3.705, 8.763], [4.72, 7.676, 11.468], [0.844, 1.93, 6.255], [7.196, 6.24, 7.748], [6.655, 10.052, 5.397], [10.175, 5.834, 5.268], [1.023, 1.714, 11.025], [10.467, 5.616, 9.638], [2.39, 1.992, 6.818], [3.458, 7.185, 12.292], [2.153, 0.56, 10.677], [7.415, 8.677, 5.791], [7.072, 9.973, 10.746], [9.714, 3.136, 9.842], [2.88, 0.746, 9.194], [9.21, 0.554, 7.924], [8.287, 7.394, 8.166], [10.286, 2.718, 11.296], [6.299, 2.237, 5.533], [8.869, 8.301, 5.147], [0.468, 8.653, 11.867], [10.222, 1.77, 7.454], [9.133, 2.092, 12.205], [7.596, 10.321, 13.302], [6.899, 5.274, 11.512], [7.6, 8.695, 7.433], [9.113, 0.203, 9.48], [2.43, 9.941, 7.058], [10.02, 5.698, 11.172], [9.58, 4.917, 14.759], [8.745, 1.048, 17.778], [6.353, 5.563, 20.285], [6.268, 9.054, 23.842], [7.71, 4.397, 14.769], [2.787, 0.057, 20.223], [2.77, 9.056, 23.844], [10.403, 5.238, 20.104], [7.945, 9.366, 18.827], [9.935, 9.423, 18.074], [1.781, 9.651, 15.543], [4.514, 6.651, 21.84], [9.611, 9.119, 16.145], [3.074, 7.762, 19.606], [4.512, 2.653, 23.416], [9.766, 6.615, 23.801], [1.016, 9.376, 22.031], [2.766, 3.802, 23.853], [8.017, 6.13, 18.493], [6.264, 1.36, 23.787], [5.188, 4.373, 15.34], [2.766, 10.491, 22.31], [1.008, 1.405, 21.831], [6.268, 10.491, 22.314], [4.512, 1.4, 21.83], [3.075, 2.806, 16.32], [9.767, 10.495, 22.317], [9.768, 9.058, 23.848], [1.043, 8.078, 17.934], [4.517, 9.374, 22.025], [8.017, 1.404, 21.834], [4.518, 7.907, 23.42], [1.061, 6.945, 19.618], [7.742, 7.493, 19.781], [1.014, 2.653, 23.421], [2.384, 7.946, 16.375], [6.261, 3.802, 23.843], [1.13, 1.168, 19.692], [7.844, 0.805, 19.611], [0.744, 4.865, 15.811], [8.019, 7.907, 23.421], [9.819, 7.974, 19.751], [6.264, 5.242, 22.32], [2.765, 5.242, 22.326], [4.448, 6.208, 19.652], [3.897, 2.958, 13.256], [1.017, 7.909, 23.426], [9.764, 1.363, 23.791], [2.35, 2.804, 19.638], [2.568, 5.358, 20.194], [6.785, 2.595, 19.412], [9.766, 5.245, 22.327], [8.02, 6.653, 21.838], [4.316, 9.46, 19.247], [9.798, 0.266, 20.166], [5.692, 7.976, 19.608], [8.017, 4.127, 22.034], [8.02, 9.376, 22.028], [5.322, 5.962, 17.744], [2.766, 6.614, 23.797], [8.054, 3.719, 17.124], [2.762, 1.36, 23.782], [1.015, 4.129, 22.039], [6.269, 6.612, 23.791], [4.695, 2.229, 19.761], [6.008, 0.173, 20.21], [4.512, 4.124, 22.028], [8.014, 2.656, 23.42], [9.764, 3.804, 23.853], [6.772, 4.55, 18.509], [10.369, 2.827, 19.02], [1.012, 6.656, 21.843], [4.39, 0.982, 18.332], [3.682, 3.541, 14.912], [0.19, 2.95, 16.344], [8.586, 1.241, 13.662], [0.973, 0.295, 17.957], [4.744, 4.068, 19.09], [2.295, 4.6, 14.517], [1.171, 4.163, 19.344], [5.624, 1.126, 12.343], [1.274, 5.25, 17.919], [8.456, 5.826, 11.359], [9.422, 2.62, 17.414], [5.314, 8.995, 12.236], [3.135, 0.68, 16.455], [3.951, 6.983, 15.556], [9.481, 9.186, 11.573], [2.303, 5.49, 12.47], [7.821, 2.368, 14.701], [0.148, 9.633, 14.852], [5.325, 6.071, 15.971], [6.987, 6.147, 15.562], [0.664, 8.744, 13.446], [3.781, 9.165, 17.384]]}, "structure_after_r2SCAN": {"cell_angstrom": [10.5, 10.5, 29.0], "elements": "Si O O Si O O Si O O O O O O O O O O O Si Si O Si O O O O Si Si O O Si O O Si Si O Si O Si Si O O O O Si Si O O O O O O O Si Si O O O Si Si Si O O Si O O O Si O O O Si O O O O Hf O O O O Hf O O O O Hf O O O O O O Hf O Hf O O Hf O O O O Hf Hf Hf Hf Hf O Hf Hf Hf Hf O Hf Hf Hf O Hf O O O O Hf O Hf O O O O O O O O O O Hf O O Hf O Hf O O O Ge O Ge O O O Ge O O O Ge O Gd O O Gd O Ge Ge O O O", "tags": "00100110100011011001000010011011101100100111100001101101110010010111010111121121111211222212122221221222112121112122112211122111221212221122211211111111111111111111111", "positions_angstrom": [[9.808, 4.388, 5.942], [6.827, 3.411, 7.736], [1.061, 6.697, 15.536], [0.954, 9.727, 6.39], [6.502, 7.398, 5.394], [5.181, 5.827, 9.07], [2.987, 4.479, 9.135], [2.878, 5.903, 8.298], [8.492, 7.951, 9.649], [0.759, 0.532, 5.404], [5.803, 4.938, 5.946], [9.678, 7.114, 7.398], [6.948, 4.578, 12.957], [4.07, 0.659, 14.463], [9.866, 4.404, 7.557], [4.102, 8.029, 9.895], [10.092, 0.63, 14.369], [4.779, 7.23, 7.231], [6.358, 0.833, 6.378], [6.376, 10.202, 12.175], [8.28, 4.0, 5.548], [10.03, 7.358, 5.835], [0.396, 3.266, 5.45], [7.738, 0.859, 7.277], [5.947, 6.586, 11.487], [0.888, 8.255, 5.709], [6.811, 3.658, 6.14], [8.529, 9.444, 10.319], [1.481, 9.521, 10.913], [4.859, 0.7, 7.094], [0.078, 4.138, 8.916], [0.478, 6.936, 11.708], [3.167, 0.738, 11.886], [3.263, 0.778, 7.528], [5.775, 4.305, 8.872], [3.012, 4.656, 10.717], [3.914, 7.117, 8.574], [10.159, 9.804, 7.412], [4.172, 1.319, 13.008], [6.037, 6.415, 6.589], [4.265, 3.652, 8.555], [0.178, 4.279, 11.892], [6.586, 4.192, 10.31], [1.608, 3.69, 8.756], [4.717, 7.663, 11.471], [0.844, 1.93, 6.255], [7.196, 6.24, 7.748], [6.655, 10.052, 5.397], [10.175, 5.834, 5.268], [1.011, 1.687, 11.008], [10.482, 5.592, 9.645], [2.39, 1.992, 6.818], [3.472, 7.168, 12.326], [2.148, 0.544, 10.666], [7.415, 8.677, 5.791], [7.074, 9.947, 10.739], [9.707, 3.121, 9.843], [2.884, 0.741, 9.193], [9.21, 0.554, 7.924], [8.287, 7.394, 8.166], [10.28, 2.694, 11.295], [6.299, 2.237, 5.533], [8.869, 8.301, 5.147], [0.476, 8.631, 11.857], [10.222, 1.77, 7.454], [9.15, 2.058, 12.229], [7.569, 10.295, 13.3], [6.908, 5.273, 11.504], [7.6, 8.695, 7.433], [9.112, 0.199, 9.48], [2.43, 9.941, 7.058], [10.029, 5.68, 11.174], [9.543, 4.855, 14.769], [8.732, 0.92, 17.791], [6.333, 5.42, 20.283], [6.255, 8.904, 23.824], [7.68, 4.346, 14.752], [2.764, -0.089, 20.222], [2.757, 8.907, 23.826], [10.386, 5.082, 20.12], [7.94, 9.216, 18.833], [9.919, 9.275, 18.081], [1.773, 9.55, 15.561], [4.502, 6.502, 21.822], [9.612, 9.002, 16.155], [3.059, 7.606, 19.607], [4.5, 2.504, 23.398], [9.753, 6.465, 23.783], [1.004, 9.226, 22.013], [2.753, 3.652, 23.836], [7.986, 5.982, 18.497], [6.251, 1.211, 23.769], [5.192, 4.304, 15.336], [2.754, 10.341, 22.293], [0.996, 1.256, 21.813], [6.256, 10.342, 22.296], [4.499, 1.251, 21.812], [3.137, 2.734, 16.39], [9.755, 10.346, 22.299], [9.755, 8.909, 23.831], [1.025, 7.948, 17.952], [4.504, 9.224, 22.007], [8.004, 1.255, 21.817], [4.505, 7.758, 23.403], [1.037, 6.802, 19.613], [7.722, 7.344, 19.776], [1.001, 2.504, 23.403], [2.358, 7.847, 16.396], [6.248, 3.652, 23.826], [1.107, 1.027, 19.687], [7.826, 0.646, 19.593], [0.692, 4.795, 15.824], [8.006, 7.758, 23.403], [9.794, 7.799, 19.755], [6.252, 5.092, 22.302], [2.752, 5.093, 22.308], [4.436, 6.072, 19.643], [3.874, 2.932, 13.269], [1.004, 7.76, 23.408], [9.752, 1.213, 23.774], [2.348, 2.649, 19.638], [2.552, 5.207, 20.188], [6.751, 2.441, 19.418], [9.754, 5.095, 22.309], [8.007, 6.504, 21.821], [4.3, 9.32, 19.265], [9.78, 0.124, 20.165], [5.674, 7.826, 19.596], [8.004, 3.978, 22.016], [8.008, 9.227, 22.01], [5.311, 5.821, 17.751], [2.754, 6.465, 23.779], [8.031, 3.593, 17.15], [2.75, 1.21, 23.764], [1.003, 3.979, 22.021], [6.257, 6.462, 23.774], [4.684, 2.103, 19.768], [6.004, 0.005, 20.216], [4.499, 3.975, 22.011], [8.002, 2.506, 23.403], [9.751, 3.655, 23.835], [6.739, 4.404, 18.515], [10.378, 2.684, 19.005], [1.0, 6.506, 21.825], [4.407, 0.835, 18.361], [3.668, 3.468, 14.948], [0.182, 2.866, 16.338], [8.576, 1.198, 13.671], [0.938, 0.141, 17.979], [4.724, 3.934, 19.093], [2.244, 4.487, 14.574], [1.17, 4.021, 19.342], [5.629, 1.13, 12.302], [1.223, 5.146, 17.929], [8.465, 5.815, 11.359], [9.41, 2.493, 17.401], [5.301, 8.994, 12.224], [3.188, 0.586, 16.43], [3.922, 6.88, 15.586], [9.493, 9.183, 11.576], [2.329, 5.438, 12.506], [7.808, 2.331, 14.708], [0.135, 9.553, 14.861], [5.331, 6.002, 15.979], [6.992, 6.098, 15.562], [0.672, 8.708, 13.44], [3.756, 9.029, 17.419]]}, "run_times": ["melt and quench of 2 cells with the learned potential PET-MAD, 64 runs (167 atoms): 2,115 to 6,260 s each on 4 vCPUs (AMD EPYC, Intel Xeon).", "r²SCAN relaxation in VASP, 127 runs (167 atoms): 898 to 16,058 s each on 16 vCPUs (AMD EPYC, Intel Xeon).", "HSE06 single point in VASP, 4 runs (167 atoms): 1,691 to 2,529 s each on 16 vCPUs (AMD EPYC).", "r²SCAN relaxation in VASP, with no result as it passed its time limit: 24,004 s on 16 vCPUs (AMD EPYC)."]}